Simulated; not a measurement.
{"material": "YZn on β-Ga₂O₃(100)", "family": "contacts to zinc oxide and gallium oxide", "design": {"semiconductor": "beta-Ga2O3", "face": "(100)", "contact": "YZn"}, "name": "YZn on β-Ga₂O₃(100)", "semiconductor": "beta-Ga2O3", "semiconductor_face": "(100)", "contact": "YZn", "contact_structure": "relaxed from COD 1541248", "contact_space_group": "Pm-3m", "spin": "none, so any magnetic order is left out", "terminating_element": null, "segregated_element": null, "method": "Periodic cells of alternating semiconductor and contact, each with two interfaces and its own orientation of the contact, which takes the strain. The learned potential PET-MAD chose each cell's endings and arrangement. The DFT code then relaxed all but the semiconductor's middle in r²SCAN (PAW, 480 eV). A barrier joins r²SCAN's Fermi level to the bulk's HSE06 band edges through the electrostatic potential in that middle. It and the interface energy are means of the cell's two interfaces. The interface energy is against the bulk semiconductor and the strained contact, whose strain energy is the learned potential's, at the chemical potentials given, which are in the middle of any range that is left free, and against the pure element for any added atoms. That with no reservoir has each cell at the potentials that favour it least, of those that the two crystals allow. A relaxation has settled once its forces are under 0.12 eV/Å and the next step promises under 0.03 eV, or once they are under 0.35 eV/Å and two steps have gained under 0.03 eV.", "check_against_measurements": {"summary": "This method failed its comparison with measurements on such contacts. Against published electron barriers of 28 contacts on ZnO and β-Ga₂O₃, it was 0.57 eV off (root mean square), and 0.28 eV too low on average. The difference between two contacts was 0.75 eV off, which is worse than the 0.25 eV of predicting none, as it makes barriers vary with the metal far more than measured ones do. Compounds and interface energies are unchecked. That comparison came before the search was made to favour stoichiometric faces, and a rerun of most of its cases was still worse than predicting none. The calculated gaps of ZnO and β-Ga₂O₃ are only 2.50 and 4.19 eV, against a measured 3.35 (as quoted in Allen's thesis, University of Canterbury, 2008) and 4.88 (as quoted by Mock et al., Physical Review B 96, 245205, 2017), so hole barriers are probably too low. So these values are this method's, and aren't known to be a real contact's.", "properties": {}}, "notes": ["every interface is clean and at 0 K; the search lets the outer 3 to 4 Å of each crystal mix, which for a reactive metal can take up most or all of the contact, as that may be only 11 Å thick", "the search is short and can miss the lowest arrangement, and the barriers have no image lowering or band bending", "the k-mesh is shifted to leave out the zone's centre, so states at a band's very edge aren't sampled; a negative barrier means that the Fermi level lies in the band, and its size is rough", "in choosing the cells, any more or less O than a stoichiometric face has was priced at whichever end of the semiconductor's range of chemical potentials favours it least"], "caution": "Some of these results are doubtful; see the notes after them.", "electron_barrier_eV": 0.0, "hole_barrier_eV": 4.18, "hse06_band_gap_eV": 4.19, "interface_energy_J_per_m2": -5.11, "interface_energy_with_no_reservoir_J_per_m2": -3.17, "values_are": "means over the cells", "cells_without_a_result": 0, "barrier_standard_error_eV": 0.25, "barrier_standard_error_is": "from the difference between a cell's two interfaces", "chemical_potentials_against_the_elements_eV": {"Ga": -2.61, "O": -1.74, "Y": -0.41, "Zn": -0.41}, "cells": [{"contact_face": "(110)", "contact_strains_percent": [4.3, -6.0], "area_angstrom2": 52.9, "formula": "Ga47O78Y18Zn15", "electron_barrier_eV": -0.06, "hole_barrier_eV": 4.24, "interface_energy_J_per_m2": -5.41, "rough_electron_barriers_at_the_semiconductors_upper_and_lower_faces_from_the_field_in_its_middle_eV": [0.33, -0.45], "k_mesh": [6, 4, 1], "largest_force_eV_per_angstrom": 0.107, "relaxation_settled": true, "thickest_mixed_layer_angstrom": 4.9, "contact_atoms": 33, "contact_atoms_over_3.6_angstrom_from_the_semiconductors": 6, "structure_from_the_learned_potential": {"lattice_angstrom": [[0.0, 5.808, 0.0], [-9.115, 0.0, 0.0], [4.036, -1.724, 40.004]], "species": ["Zn", "Zn", "Zn", "Zn", "Zn", "Ga", "Y", "Y", "Y", "O", "O", "Y", "O", "O", "O", "Y", "O", "Y", "O", "Ga", "O", "O", "O", "O", "O", "Ga", "Ga", "Ga", "Ga", "Ga", "O", "O", "O", "O", "O", "O", "Ga", "Ga", "Ga", "Ga", "Ga", "O", "Ga", "O", "O", "O", "O", "O", "O", "O", "O", "O", "O", "O", "Ga", "Ga", "Ga", "Ga", "Ga", "Ga", "O", "O", "O", "O", "O", "O", "Ga", "Ga", "Ga", "Ga", "Ga", "Ga", "O", "O", "O", "O", "O", "O", "O", "O", "O", "O", "O", "O", "Ga", "Ga", "Ga", "Ga", "Ga", "Ga", "O", "O", "O", "O", "O", "O", "Ga", "Ga", "Ga", "Ga", "Ga", "Ga", "O", "O", "O", "O", "O", "O", "O", "O", "O", "O", "O", "O", "Ga", "Ga", "Ga", "Ga", "Ga", "Ga", "O", "O", "O", "O", "O", "O", "Ga", "Ga", "Ga", "O", "Y", "O", "Y", "O", "O", "O", "Y", "Y", "O", "Y", "Y", "Ga", "Zn", "Zn", "Zn", "Zn", "Y", "Zn", "Y", "Zn", "Y", "Zn", "Y", "Zn", "Y", "Zn", "Y", "Zn"], "cartesian_positions_angstrom": [[-3.396, 0.938, -17.246], [-7.3, 3.631, -18.099], [-0.606, 4.639, -17.466], [-6.48, 1.216, -17.196], [-5.063, 4.856, -17.242], [-2.919, 3.587, -16.782], [-0.555, 1.755, -16.095], [-7.449, 4.647, -15.187], [-4.357, 1.834, -14.523], [-9.054, 0.275, -14.416], [-8.996, 3.153, -14.396], [-1.606, 4.575, -13.869], [-6.167, 0.363, -13.995], [-3.246, 0.18, -13.692], [-6.123, 3.215, -13.912], [-7.707, 1.718, -13.361], [-3.259, 3.169, -13.019], [-4.859, 4.776, -12.98], [-1.353, 4.402, -11.323], [-3.081, 2.788, -11.106], [-1.425, 1.742, -11.15], [-4.672, 1.554, -11.08], [-7.609, 1.589, -11.1], [-7.548, 4.153, -11.076], [-4.677, 4.216, -10.868], [-0.065, 3.075, -10.726], [-6.104, 2.837, -10.627], [-1.477, 0.11, -10.203], [-7.601, 5.771, -10.07], [-4.554, 0.05, -9.912], [-0.012, 0.028, -9.092], [-2.947, 0.074, -9.107], [-3.027, 2.901, -9.094], [-6.128, 0.09, -9.01], [-9.103, 2.905, -8.89], [-6.108, 2.88, -8.805], [-1.574, 2.929, -7.915], [-4.486, 2.933, -7.899], [-7.626, 2.933, -7.745], [-0.025, 5.757, -7.057], [-3.01, 5.775, -7.058], [-4.527, 4.581, -7.135], [-6.076, 5.76, -7.034], [-1.532, 4.537, -7.063], [-7.61, 4.576, -7.012], [-4.522, 1.348, -6.957], [-1.525, 1.351, -6.948], [-7.616, 1.322, -6.892], [-3.04, 0.149, -5.097], [-0.021, 0.15, -5.09], [-6.054, 0.149, -5.094], [-3.038, 2.77, -4.931], [0.0, 2.77, -4.931], [-6.076, 2.77, -4.931], [-1.519, 1.561, -4.864], [-7.596, 1.561, -4.864], [-4.557, 1.561, -4.864], [-3.038, 4.38, -4.054], [0.0, 4.38, -4.054], [-6.076, 4.38, -4.054], [-1.519, 4.423, -3.02], [-7.596, 4.423, -3.02], [-4.557, 4.423, -3.02], [-1.519, 1.426, -2.931], [-7.596, 1.426, -2.931], [-4.557, 1.426, -2.931], [0.0, 1.469, -1.897], [-6.076, 1.469, -1.897], [-3.038, 1.469, -1.897], [-1.519, 4.288, -1.087], [-7.596, 4.288, -1.087], [-4.557, 4.288, -1.087], [0.0, 3.079, -1.02], [-6.076, 3.079, -1.02], [-3.038, 3.079, -1.02], [0.0, 5.69, -0.913], [-6.076, 5.69, -0.913], [-3.038, 5.69, -0.913], [-1.519, 4.504, 0.913], [-7.596, 4.504, 0.913], [-4.557, 4.504, 0.913], [-1.519, 1.308, 1.02], [-7.596, 1.308, 1.02], [-4.557, 1.308, 1.02], [0.0, 0.099, 1.087], [-6.076, 0.099, 1.087], [-3.038, 0.099, 1.087], [-1.519, 2.918, 1.897], [-7.596, 2.918, 1.897], [-4.557, 2.918, 1.897], [0.0, 2.961, 2.931], [-6.076, 2.961, 2.931], [-3.038, 2.961, 2.931], [0.0, 5.772, 3.02], [-6.076, 5.772, 3.02], [-3.038, 5.772, 3.02], [-7.596, 0.006, 4.054], [-4.557, 0.006, 4.054], [-1.519, 0.006, 4.054], [0.0, 2.826, 4.864], [-6.076, 2.826, 4.864], [-3.038, 2.826, 4.864], [-7.596, 1.616, 4.931], [-4.557, 1.616, 4.931], [-1.519, 1.616, 4.931], [-7.564, 4.232, 5.064], [-4.56, 4.244, 5.081], [-1.536, 4.236, 5.064], [-9.084, 3.036, 6.857], [-3.05, 3.064, 6.892], [-6.069, 3.027, 6.936], [-0.002, 5.63, 6.915], [-6.086, 5.612, 7.092], [-3.045, 5.672, 7.098], [-1.536, 4.453, 7.032], [-4.56, 4.436, 7.053], [-7.626, 4.411, 7.058], [-9.024, 1.41, 7.773], [-6.0, 1.442, 7.885], [-2.891, 1.514, 7.906], [-1.33, 1.661, 8.884], [-4.464, 1.481, 8.936], [-7.549, 1.422, 8.947], [-1.625, 4.346, 8.986], [-7.843, 4.283, 9.04], [-4.657, 4.282, 9.092], [-6.295, 4.304, 9.947], [-0.359, 3.461, 10.01], [-3.103, 4.682, 9.981], [-2.599, 0.37, 10.926], [-4.306, 1.688, 11.094], [-6.082, 5.784, 11.16], [-7.874, 1.314, 11.129], [-6.264, 2.954, 11.356], [-3.471, 3.75, 11.691], [-8.948, 0.211, 12.758], [-1.981, 5.377, 12.8], [-5.286, 4.509, 12.792], [-4.134, 0.594, 13.136], [-8.264, -0.048, 14.805], [-4.627, 1.423, 15.084], [-7.5, 2.745, 15.996], [-0.953, 2.75, 15.149], [-3.042, 4.003, 15.468], [-5.61, 4.418, 15.718], [-1.926, 0.514, 15.936], [-6.606, 0.538, 18.064], [-5.816, 3.468, 18.076], [-3.108, 2.181, 18.241], [-3.802, -0.611, 17.538], [-0.636, 4.354, 17.695], [-0.186, 1.441, 17.549], [-4.31, 4.816, 20.539], [-5.15, 1.875, 20.249], [-0.796, 0.755, 20.575], [-1.613, 3.693, 20.423], [-7.707, 3.396, 20.395], [-6.998, 0.438, 21.1]]}, "structure_relaxed_in_r2scan": {"lattice_angstrom": [[0.0, 5.808, 0.0], [-9.115, 0.0, 0.0], [4.072, -1.768, 40.021]], "species": ["Zn", "Zn", "Zn", "Zn", "Zn", "Ga", "Y", "Y", "Y", "O", "O", "Y", "O", "O", "O", "Y", "O", "Y", "O", "Ga", "O", "O", "O", "O", "O", "Ga", "Ga", "Ga", "Ga", "Ga", "O", "O", "O", "O", "O", "O", "Ga", "Ga", "Ga", "Ga", "Ga", "O", "Ga", "O", "O", "O", "O", "O", "O", "O", "O", "O", "O", "O", "Ga", "Ga", "Ga", "Ga", "Ga", "Ga", "O", "O", "O", "O", "O", "O", "Ga", "Ga", "Ga", "Ga", "Ga", "Ga", "O", "O", "O", "O", "O", "O", "O", "O", "O", "O", "O", "O", "Ga", "Ga", "Ga", "Ga", "Ga", "Ga", "O", "O", "O", "O", "O", "O", "Ga", "Ga", "Ga", "Ga", "Ga", "Ga", "O", "O", "O", "O", "O", "O", "O", "O", "O", "O", "O", "O", "Ga", "Ga", "Ga", "Ga", "Ga", "Ga", "O", "O", "O", "O", "O", "O", "Ga", "Ga", "Ga", "O", "Y", "O", "Y", "O", "O", "O", "Y", "Y", "O", "Y", "Y", "Ga", "Zn", "Zn", "Zn", "Zn", "Y", "Zn", "Y", "Zn", "Y", "Zn", "Y", "Zn", "Y", "Zn", "Y", "Zn"], "cartesian_positions_angstrom": [[-3.486, 0.931, -17.308], [-7.287, 3.585, -18.145], [-0.642, 4.651, -17.488], [-6.347, 1.148, -17.296], [-4.994, 4.715, -17.162], [-2.861, 3.556, -16.736], [-0.554, 1.716, -16.118], [-7.432, 4.663, -15.209], [-4.396, 1.822, -14.564], [-9.048, 0.279, -14.448], [-8.994, 3.15, -14.479], [-1.606, 4.561, -13.905], [-6.183, 0.369, -13.971], [-3.24, 0.178, -13.752], [-6.149, 3.217, -13.924], [-7.736, 1.735, -13.357], [-3.251, 3.169, -13.072], [-4.843, 4.768, -13.023], [-1.465, 4.344, -11.248], [-3.041, 2.849, -11.132], [-1.46, 1.706, -11.09], [-4.635, 1.608, -11.051], [-7.579, 1.584, -11.088], [-7.544, 4.16, -11.037], [-4.634, 4.252, -10.882], [-0.063, 3.037, -10.74], [-6.086, 2.871, -10.634], [-1.511, 0.082, -10.15], [-7.594, 5.782, -10.062], [-4.552, 0.088, -9.935], [-0.013, 0.035, -9.045], [-2.982, 0.07, -9.018], [-3.036, 2.917, -9.016], [-6.109, 0.074, -8.967], [-9.111, 2.921, -8.868], [-6.095, 2.892, -8.789], [-1.571, 2.934, -7.895], [-4.492, 2.941, -7.87], [-7.624, 2.939, -7.764], [-0.02, 5.755, -7.063], [-3.02, 5.761, -7.048], [-4.54, 4.558, -7.008], [-6.076, 5.752, -7.029], [-1.525, 4.534, -6.988], [-7.61, 4.563, -6.948], [-4.536, 1.35, -6.888], [-1.521, 1.352, -6.891], [-7.615, 1.333, -6.857], [-3.037, 0.16, -5.044], [-0.014, 0.16, -5.044], [-6.066, 0.16, -5.045], [-3.038, 2.77, -4.931], [0.0, 2.77, -4.931], [-6.076, 2.77, -4.931], [-1.519, 1.561, -4.864], [-7.596, 1.561, -4.864], [-4.557, 1.561, -4.864], [-3.038, 4.38, -4.054], [0.0, 4.38, -4.054], [-6.076, 4.38, -4.054], [-1.519, 4.423, -3.02], [-7.596, 4.423, -3.02], [-4.557, 4.423, -3.02], [-1.519, 1.426, -2.931], [-7.596, 1.426, -2.931], [-4.557, 1.426, -2.931], [0.0, 1.469, -1.897], [-6.076, 1.469, -1.897], [-3.038, 1.469, -1.897], [-1.519, 4.288, -1.087], [-7.596, 4.288, -1.087], [-4.557, 4.288, -1.087], [0.0, 3.079, -1.02], [-6.076, 3.079, -1.02], [-3.038, 3.079, -1.02], [0.0, 5.69, -0.913], [-6.076, 5.69, -0.913], [-3.038, 5.69, -0.913], [-1.519, 4.504, 0.913], [-7.596, 4.504, 0.913], [-4.557, 4.504, 0.913], [-1.519, 1.308, 1.02], [-7.596, 1.308, 1.02], [-4.557, 1.308, 1.02], [0.0, 0.099, 1.087], [-6.076, 0.099, 1.087], [-3.038, 0.099, 1.087], [-1.519, 2.918, 1.897], [-7.596, 2.918, 1.897], [-4.557, 2.918, 1.897], [0.0, 2.961, 2.931], [-6.076, 2.961, 2.931], [-3.038, 2.961, 2.931], [0.0, 5.772, 3.02], [-6.076, 5.772, 3.02], [-3.038, 5.772, 3.02], [-7.596, 0.006, 4.054], [-4.557, 0.006, 4.054], [-1.519, 0.006, 4.054], [0.0, 2.826, 4.864], [-6.076, 2.826, 4.864], [-3.038, 2.826, 4.864], [-7.596, 1.616, 4.931], [-4.557, 1.616, 4.931], [-1.519, 1.616, 4.931], [-7.566, 4.223, 5.029], [-4.566, 4.236, 5.049], [-1.533, 4.226, 5.03], [-9.082, 3.031, 6.831], [-3.054, 3.075, 6.857], [-6.069, 3.025, 6.905], [0.0, 5.627, 6.877], [-6.089, 5.635, 7.034], [-3.047, 5.688, 7.024], [-1.539, 4.457, 7.027], [-4.561, 4.451, 7.054], [-7.618, 4.412, 7.053], [-9.033, 1.395, 7.771], [-6.021, 1.443, 7.906], [-2.918, 1.513, 7.889], [-1.357, 1.68, 8.833], [-4.474, 1.509, 8.92], [-7.573, 1.411, 8.944], [-1.612, 4.371, 8.955], [-7.802, 4.266, 8.99], [-4.635, 4.337, 9.039], [-6.267, 4.32, 9.934], [-0.327, 3.447, 9.94], [-3.085, 4.682, 9.989], [-2.58, 0.371, 10.916], [-4.277, 1.682, 11.127], [-6.063, 5.8, 11.112], [-7.836, 1.328, 11.21], [-6.232, 2.976, 11.302], [-3.465, 3.754, 11.636], [-8.935, 0.131, 12.693], [-1.988, 5.402, 12.847], [-5.3, 4.513, 12.806], [-4.146, 0.592, 13.117], [-8.287, -0.017, 14.774], [-4.678, 1.409, 15.058], [-7.544, 2.743, 16.007], [-0.929, 2.739, 15.075], [-3.047, 3.94, 15.458], [-5.652, 4.447, 15.687], [-1.926, 0.567, 15.902], [-6.608, 0.442, 18.082], [-5.804, 3.361, 18.005], [-3.141, 2.132, 18.272], [-3.814, -0.655, 17.498], [-0.742, 4.332, 17.706], [-0.168, 1.434, 17.488], [-4.267, 4.784, 20.528], [-5.162, 1.82, 20.285], [-0.73, 0.784, 20.483], [-1.526, 3.718, 20.548], [-7.667, 3.392, 20.358], [-6.988, 0.388, 21.124]]}}, {"contact_face": "(110)", "contact_strains_percent": [3.6, -5.2], "area_angstrom2": 70.6, "formula": "Ga69O112Y25Zn24", "electron_barrier_eV": 0.06, "hole_barrier_eV": 4.12, "interface_energy_J_per_m2": -4.81, "rough_electron_barriers_at_the_semiconductors_upper_and_lower_faces_from_the_field_in_its_middle_eV": [-0.23, 0.36], "k_mesh": [4, 2, 1], "largest_force_eV_per_angstrom": 0.096, "relaxation_settled": true, "thickest_mixed_layer_angstrom": 5.0, "contact_atoms": 49, "contact_atoms_over_3.6_angstrom_from_the_semiconductors": 15, "structure_from_the_learned_potential": {"lattice_angstrom": [[-6.077, 0.0, 0.0], [-3.038, -11.616, 0.0], [-1.371, -3.676, 42.781]], "species": ["Zn", "Zn", "Zn", "Y", "Ga", "Zn", "Y", "Y", "Zn", "Zn", "Ga", "Zn", "Y", "Zn", "O", "Ga", "Y", "O", "O", "O", "Ga", "O", "Y", "Y", "Y", "Y", "O", "O", "O", "O", "O", "O", "O", "O", "O", "O", "O", "Ga", "Ga", "O", "Ga", "Ga", "Ga", "Ga", "Ga", "Ga", "O", "O", "O", "O", "O", "O", "O", "O", "Ga", "Ga", "Ga", "Ga", "Ga", "Ga", "O", "Ga", "Ga", "O", "O", "O", "O", "O", "O", "O", "O", "O", "O", "O", "O", "O", "O", "O", "Ga", "Ga", "Ga", "Ga", "Ga", "Ga", "Ga", "Ga", "O", "O", "O", "O", "O", "O", "O", "O", "Ga", "Ga", "Ga", "Ga", "Ga", "Ga", "Ga", "Ga", "O", "O", "O", "O", "O", "O", "O", "O", "O", "O", "O", "O", "O", "O", "O", "O", "Ga", "Ga", "Ga", "Ga", "Ga", "Ga", "Ga", "Ga", "O", "O", "O", "O", "O", "O", "O", "O", "Ga", "Ga", "Ga", "Ga", "Ga", "Ga", "Ga", "Ga", "O", "O", "O", "O", "O", "O", "O", "O", "O", "O", "O", "O", "O", "O", "Ga", "O", "Ga", "Ga", "Ga", "O", "Ga", "Ga", "Ga", "Ga", "O", "O", "O", "O", "O", "O", "O", "O", "Ga", "Ga", "Ga", "Ga", "Ga", "O", "O", "Ga", "Ga", "O", "O", "O", "O", "Ga", "O", "O", "Y", "O", "Y", "Zn", "O", "Y", "Y", "O", "Zn", "Y", "O", "O", "O", "Zn", "O", "Y", "Ga", "Y", "Y", "Zn", "Zn", "Zn", "Zn", "Zn", "Y", "Zn", "Y", "Zn", "Y", "Zn", "Y", "Zn", "Y", "Zn", "Y", "Zn", "Y", "Zn", "Y", "Zn"], "cartesian_positions_angstrom": [[-5.156, -11.557, -19.207], [-3.338, -1.974, -18.382], [-7.178, -9.986, -18.678], [-4.76, -4.461, -18.48], [-5.098, -7.322, -18.272], [-1.717, -4.08, -17.578], [-2.117, -6.996, -18.49], [-0.125, -1.18, -17.349], [-4.508, -9.617, -17.68], [-6.619, -8.5, -16.498], [-6.274, -5.787, -16.233], [-4.115, -2.954, -16.121], [-2.958, 0.047, -16.059], [-3.34, -5.459, -16.133], [-1.409, -1.435, -15.723], [-2.477, -9.931, -16.415], [-4.54, -8.005, -14.244], [-5.934, -6.067, -14.276], [-3.235, -6.14, -14.228], [-5.636, -0.382, -13.426], [-4.667, -1.871, -13.918], [-5.812, -11.29, -13.983], [-1.5, -1.375, -13.422], [-4.54, -4.61, -13.293], [-7.564, -10.201, -13.277], [-7.599, -6.774, -13.044], [-6.014, -3.006, -13.015], [-2.92, -8.537, -12.914], [-3.212, -2.784, -12.923], [-6.151, -8.463, -12.882], [-1.522, -1.536, -11.069], [-1.549, -4.26, -11.095], [-4.562, -4.34, -11.07], [-4.532, -7.316, -11.016], [-7.578, -10.028, -11.011], [-4.543, -9.984, -11.01], [-4.59, -1.644, -10.894], [-6.091, -2.908, -10.925], [-3.061, -2.863, -10.903], [-7.601, -7.28, -10.894], [-3.083, -8.685, -10.862], [-6.001, -8.672, -10.871], [-4.56, -11.563, -10.033], [-4.566, -0.032, -9.992], [-4.556, -5.83, -9.935], [-1.524, -5.683, -9.893], [-6.072, -11.572, -9.01], [-3.054, -11.56, -9.002], [-6.106, -2.961, -8.977], [-3.028, -2.954, -8.972], [-6.068, -5.74, -8.936], [-3.053, -5.732, -8.928], [-3.034, -8.702, -8.938], [-6.065, -8.696, -8.945], [-4.567, -2.902, -7.919], [-1.527, -2.9, -7.878], [-7.586, -8.691, -7.882], [-4.55, -8.697, -7.864], [-3.039, -0.075, -7.047], [-6.081, -0.074, -7.044], [-4.561, -1.281, -7.051], [-6.072, -5.879, -7.0], [-3.04, -5.881, -6.996], [-7.589, -7.087, -6.998], [-1.52, -1.288, -7.02], [-4.556, -7.091, -6.984], [-7.592, -10.281, -6.912], [-4.555, -10.279, -6.9], [-4.562, -4.463, -6.89], [-1.519, -4.475, -6.882], [-3.032, -11.469, -5.072], [-6.081, -11.47, -5.072], [-6.076, -5.654, -5.05], [-3.036, -5.653, -5.048], [-3.038, -8.846, -4.931], [-6.076, -8.846, -4.931], [-6.076, -3.038, -4.931], [-3.038, -3.038, -4.931], [-7.596, -10.055, -4.864], [-4.557, -10.055, -4.864], [-4.557, -4.247, -4.864], [-1.519, -4.247, -4.864], [-6.076, -1.428, -4.054], [-3.038, -1.428, -4.054], [-6.076, -7.236, -4.054], [-3.038, -7.236, -4.054], [-4.557, -1.385, -3.02], [-1.519, -1.385, -3.02], [-4.557, -7.193, -3.02], [-7.596, -7.193, -3.02], [-7.596, -10.19, -2.931], [-4.557, -10.19, -2.931], [-4.557, -4.382, -2.931], [-1.519, -4.382, -2.931], [-6.076, -10.147, -1.897], [-3.038, -10.147, -1.897], [-3.038, -4.339, -1.897], [-6.076, -4.339, -1.897], [-4.557, -1.52, -1.087], [-1.519, -1.52, -1.087], [-4.557, -7.328, -1.087], [-7.596, -7.328, -1.087], [-3.038, -2.729, -1.02], [-6.076, -2.729, -1.02], [-3.038, -8.537, -1.02], [-6.076, -8.537, -1.02], [-3.038, -0.118, -0.913], [-6.076, -0.118, -0.913], [-3.038, -5.926, -0.913], [-6.076, -5.926, -0.913], [-4.557, -1.303, 0.913], [-1.519, -1.303, 0.913], [-4.557, -7.111, 0.913], [-7.596, -7.111, 0.913], [-7.596, -10.308, 1.02], [-4.557, -10.308, 1.02], [-4.557, -4.5, 1.02], [-1.519, -4.5, 1.02], [-6.076, -11.517, 1.087], [-3.038, -11.517, 1.087], [-3.038, -5.709, 1.087], [-6.076, -5.709, 1.087], [-4.557, -2.89, 1.897], [-1.519, -2.89, 1.897], [-4.557, -8.698, 1.897], [-7.596, -8.698, 1.897], [-3.038, -2.847, 2.931], [-6.076, -2.847, 2.931], [-3.038, -8.655, 2.931], [-6.076, -8.655, 2.931], [-3.038, -0.036, 3.02], [-6.076, -0.036, 3.02], [-3.038, -5.844, 3.02], [-6.076, -5.844, 3.02], [-4.557, -11.61, 4.054], [-7.596, -11.61, 4.054], [-1.519, -5.802, 4.054], [-4.557, -5.802, 4.054], [-3.038, -2.982, 4.864], [-6.076, -2.982, 4.864], [-3.038, -8.79, 4.864], [-6.076, -8.79, 4.864], [-1.519, -4.192, 4.931], [-4.557, -4.192, 4.931], [-7.596, -10.0, 4.931], [-4.557, -10.0, 4.931], [-1.516, -1.593, 5.094], [-4.538, -1.584, 5.101], [-7.621, -7.363, 5.087], [-4.566, -7.364, 5.067], [-6.096, -8.554, 6.861], [-3.094, -8.535, 6.884], [-6.036, -2.796, 6.994], [-6.074, -0.199, 6.98], [-6.114, -5.874, 6.988], [-3.021, -2.781, 7.037], [-4.613, -7.108, 6.981], [-2.993, -0.22, 7.038], [-7.588, -7.126, 7.013], [-4.536, -1.387, 7.081], [-1.466, -1.429, 7.077], [-3.055, -5.946, 7.224], [-3.162, -10.168, 7.732], [-6.124, -10.169, 7.758], [-6.077, -4.351, 8.025], [-3.106, -4.306, 8.061], [-7.686, -10.161, 8.736], [-4.645, -10.223, 8.88], [-4.685, -7.221, 8.89], [-7.528, -7.282, 8.979], [-1.537, -4.363, 9.096], [-4.435, -1.393, 9.101], [-1.264, -1.531, 9.139], [-4.613, -4.372, 9.213], [-3.085, -6.954, 9.677], [-2.857, -1.475, 10.021], [-6.063, -7.373, 10.056], [-5.869, -1.221, 10.226], [-7.935, -9.699, 10.495], [-3.294, -8.558, 10.667], [-6.271, -9.072, 10.844], [-4.739, -10.202, 10.807], [-1.617, -4.262, 11.016], [-2.969, -11.094, 10.996], [-3.023, -2.959, 11.139], [-2.898, -5.793, 11.129], [-2.64, -0.216, 11.393], [-4.522, -4.538, 11.321], [-5.617, -6.44, 11.558], [-5.58, -1.777, 11.981], [-3.843, -7.656, 12.647], [-4.554, -9.79, 12.738], [-3.551, -1.688, 13.05], [-6.454, -3.423, 13.032], [-7.868, -8.339, 13.124], [-0.491, -0.047, 13.241], [-7.043, -6.361, 13.43], [-1.489, -1.904, 13.875], [-4.25, -4.439, 14.016], [-6.337, -9.581, 13.986], [-7.608, -11.493, 14.079], [-3.126, -6.101, 14.086], [-5.382, -7.635, 14.278], [-6.299, -4.6, 15.673], [-5.12, -11.319, 15.231], [-4.052, -6.907, 15.904], [-4.357, -2.858, 15.983], [-1.311, -1.796, 16.115], [-4.07, 0.054, 16.373], [-7.066, -6.751, 16.672], [-4.2, -10.297, 16.768], [-8.236, -8.924, 17.295], [-2.528, -4.369, 16.854], [-5.132, -4.992, 17.858], [-3.194, -11.375, 19.286], [-6.089, -11.462, 19.268], [-5.606, -8.536, 18.816], [-2.726, -8.336, 19.74], [-1.599, -5.702, 19.216], [-4.427, -5.981, 19.969], [-4.007, -2.587, 19.018], [-1.01, -2.74, 19.507], [-7.266, -10.111, 21.706], [-4.346, -9.629, 21.487], [-3.036, -6.962, 22.344], [-6.154, -7.275, 21.471], [-5.935, -4.316, 21.96], [-2.843, -4.121, 21.262], [-2.11, -1.332, 22.109], [-5.189, -1.425, 21.637]]}, "structure_relaxed_in_r2scan": {"lattice_angstrom": [[-6.077, 0.0, 0.0], [-3.038, -11.616, 0.0], [-1.442, -3.709, 42.879]], "species": ["Zn", "Zn", "Zn", "Y", "Ga", "Zn", "Y", "Y", "Zn", "Zn", "Ga", "Zn", "Y", "Zn", "O", "Ga", "Y", "O", "O", "O", "Ga", "O", "Y", "Y", "Y", "Y", "O", "O", "O", "O", "O", "O", "O", "O", "O", "O", "O", "Ga", "Ga", "O", "Ga", "Ga", "Ga", "Ga", "Ga", "Ga", "O", "O", "O", "O", "O", "O", "O", "O", "Ga", "Ga", "Ga", "Ga", "Ga", "Ga", "O", "Ga", "Ga", "O", "O", "O", "O", "O", "O", "O", "O", "O", "O", "O", "O", "O", "O", "O", "Ga", "Ga", "Ga", "Ga", "Ga", "Ga", "Ga", "Ga", "O", "O", "O", "O", "O", "O", "O", "O", "Ga", "Ga", "Ga", "Ga", "Ga", "Ga", "Ga", "Ga", "O", "O", "O", "O", "O", "O", "O", "O", "O", "O", "O", "O", "O", "O", "O", "O", "Ga", "Ga", "Ga", "Ga", "Ga", "Ga", "Ga", "Ga", "O", "O", "O", "O", "O", "O", "O", "O", "Ga", "Ga", "Ga", "Ga", "Ga", "Ga", "Ga", "Ga", "O", "O", "O", "O", "O", "O", "O", "O", "O", "O", "O", "O", "O", "O", "Ga", "O", "Ga", "Ga", "Ga", "O", "Ga", "Ga", "Ga", "Ga", "O", "O", "O", "O", "O", "O", "O", "O", "Ga", "Ga", "Ga", "Ga", "Ga", "O", "O", "Ga", "Ga", "O", "O", "O", "O", "Ga", "O", "O", "Y", "O", "Y", "Zn", "O", "Y", "Y", "O", "Zn", "Y", "O", "O", "O", "Zn", "O", "Y", "Ga", "Y", "Y", "Zn", "Zn", "Zn", "Zn", "Zn", "Y", "Zn", "Y", "Zn", "Y", "Zn", "Y", "Zn", "Y", "Zn", "Y", "Zn", "Y", "Zn", "Y", "Zn"], "cartesian_positions_angstrom": [[-5.278, -11.333, -19.118], [-3.3, -1.886, -18.343], [-7.579, -10.049, -18.536], [-4.673, -4.355, -18.436], [-4.845, -7.15, -18.053], [-1.636, -3.97, -17.554], [-1.939, -6.989, -18.447], [-0.098, -1.029, -17.399], [-4.27, -9.54, -17.597], [-6.384, -8.56, -16.604], [-6.316, -5.74, -16.231], [-4.176, -2.897, -16.071], [-2.956, 0.109, -16.083], [-3.248, -5.385, -16.156], [-1.359, -1.288, -15.766], [-2.353, -9.696, -16.174], [-4.505, -7.915, -14.262], [-5.935, -6.056, -14.298], [-3.201, -6.078, -14.197], [-5.67, -0.376, -13.205], [-4.428, -1.575, -13.918], [-6.1, -11.655, -13.919], [-1.386, -1.511, -13.521], [-4.548, -4.464, -13.411], [-7.604, -10.17, -13.241], [-7.577, -6.733, -13.029], [-6.103, -3.094, -12.89], [-2.937, -8.496, -12.848], [-3.196, -2.745, -12.888], [-6.134, -8.482, -12.873], [-1.533, -1.549, -11.041], [-1.574, -4.275, -11.017], [-4.541, -4.342, -11.075], [-4.549, -7.341, -10.928], [-7.574, -10.013, -10.965], [-4.549, -9.984, -10.966], [-4.583, -1.661, -10.826], [-6.1, -2.921, -10.949], [-3.054, -2.873, -10.911], [-7.587, -7.288, -10.861], [-3.092, -8.673, -10.856], [-6.003, -8.673, -10.867], [-4.559, -11.582, -10.043], [-4.57, -0.029, -9.99], [-4.556, -5.803, -9.938], [-1.53, -5.704, -9.858], [-6.069, -11.572, -8.99], [-3.059, -11.56, -8.982], [-6.107, -2.969, -8.955], [-3.035, -2.957, -8.936], [-6.061, -5.747, -8.904], [-3.063, -5.757, -8.89], [-3.033, -8.7, -8.905], [-6.068, -8.698, -8.908], [-4.575, -2.901, -7.921], [-1.528, -2.897, -7.88], [-7.588, -8.69, -7.87], [-4.552, -8.695, -7.861], [-3.043, -0.079, -7.053], [-6.083, -0.075, -7.048], [-4.567, -1.291, -7.019], [-6.071, -5.885, -6.992], [-3.045, -5.889, -6.986], [-7.594, -7.097, -6.946], [-1.524, -1.291, -6.986], [-4.559, -7.106, -6.928], [-7.595, -10.28, -6.879], [-4.558, -10.282, -6.872], [-4.564, -4.461, -6.858], [-1.522, -4.471, -6.856], [-3.037, -11.462, -5.044], [-6.081, -11.463, -5.046], [-6.077, -5.647, -5.021], [-3.04, -5.647, -5.021], [-3.038, -8.846, -4.931], [-6.076, -8.846, -4.931], [-6.076, -3.038, -4.931], [-3.038, -3.038, -4.931], [-7.596, -10.055, -4.864], [-4.557, -10.055, -4.864], [-4.557, -4.247, -4.864], [-1.519, -4.247, -4.864], [-6.076, -1.428, -4.054], [-3.038, -1.428, -4.054], [-6.076, -7.236, -4.054], [-3.038, -7.236, -4.054], [-4.557, -1.385, -3.02], [-1.519, -1.385, -3.02], [-4.557, -7.193, -3.02], [-7.596, -7.193, -3.02], [-7.596, -10.19, -2.931], [-4.557, -10.19, -2.931], [-4.557, -4.382, -2.931], [-1.519, -4.382, -2.931], [-6.076, -10.147, -1.897], [-3.038, -10.147, -1.897], [-3.038, -4.339, -1.897], [-6.076, -4.339, -1.897], [-4.557, -1.52, -1.087], [-1.519, -1.52, -1.087], [-4.557, -7.328, -1.087], [-7.596, -7.328, -1.087], [-3.038, -2.729, -1.02], [-6.076, -2.729, -1.02], [-3.038, -8.537, -1.02], [-6.076, -8.537, -1.02], [-3.038, -0.118, -0.913], [-6.076, -0.118, -0.913], [-3.038, -5.926, -0.913], [-6.076, -5.926, -0.913], [-4.557, -1.303, 0.913], [-1.519, -1.303, 0.913], [-4.557, -7.111, 0.913], [-7.596, -7.111, 0.913], [-7.596, -10.308, 1.02], [-4.557, -10.308, 1.02], [-4.557, -4.5, 1.02], [-1.519, -4.5, 1.02], [-6.076, -11.517, 1.087], [-3.038, -11.517, 1.087], [-3.038, -5.709, 1.087], [-6.076, -5.709, 1.087], [-4.557, -2.89, 1.897], [-1.519, -2.89, 1.897], [-4.557, -8.698, 1.897], [-7.596, -8.698, 1.897], [-3.038, -2.847, 2.931], [-6.076, -2.847, 2.931], [-3.038, -8.655, 2.931], [-6.076, -8.655, 2.931], [-3.038, -0.036, 3.02], [-6.076, -0.036, 3.02], [-3.038, -5.844, 3.02], [-6.076, -5.844, 3.02], [-4.557, -11.61, 4.054], [-7.596, -11.61, 4.054], [-1.519, -5.802, 4.054], [-4.557, -5.802, 4.054], [-3.038, -2.982, 4.864], [-6.076, -2.982, 4.864], [-3.038, -8.79, 4.864], [-6.076, -8.79, 4.864], [-1.519, -4.192, 4.931], [-4.557, -4.192, 4.931], [-7.596, -10.0, 4.931], [-4.557, -10.0, 4.931], [-1.509, -1.59, 5.031], [-4.542, -1.587, 5.043], [-7.61, -7.394, 5.031], [-4.57, -7.386, 5.026], [-6.085, -8.565, 6.85], [-3.086, -8.554, 6.853], [-6.06, -2.778, 6.89], [-6.053, -0.196, 6.924], [-6.113, -5.913, 6.911], [-3.002, -2.756, 6.896], [-4.594, -7.108, 6.987], [-2.989, -0.198, 6.955], [-7.588, -7.135, 7.003], [-4.518, -1.396, 7.05], [-1.461, -1.415, 7.041], [-3.041, -5.959, 6.99], [-3.161, -10.182, 7.718], [-6.13, -10.182, 7.761], [-6.098, -4.362, 7.941], [-3.13, -4.339, 7.887], [-7.697, -10.167, 8.71], [-4.637, -10.256, 8.841], [-4.616, -7.15, 8.912], [-7.526, -7.28, 8.952], [-1.6, -4.392, 8.947], [-4.359, -1.405, 9.04], [-1.248, -1.541, 9.06], [-4.596, -4.294, 8.927], [-3.041, -6.975, 9.81], [-2.807, -1.575, 10.023], [-6.044, -7.355, 10.056], [-5.825, -1.315, 10.12], [-7.918, -9.753, 10.503], [-3.316, -8.662, 10.652], [-6.243, -9.127, 10.747], [-4.721, -10.26, 10.788], [-1.64, -4.369, 10.908], [-2.925, -11.203, 10.93], [-2.848, -2.967, 11.202], [-2.518, -6.047, 11.306], [-2.62, -0.269, 11.359], [-5.652, -3.984, 12.157], [-5.612, -6.661, 11.663], [-5.561, -1.936, 11.866], [-3.869, -7.73, 12.664], [-4.527, -9.933, 12.734], [-3.514, -1.87, 13.049], [-7.401, -3.697, 14.234], [-7.894, -8.549, 13.096], [-0.428, -0.196, 13.136], [-7.079, -6.531, 13.39], [-1.585, -1.704, 14.161], [-4.162, -4.52, 14.192], [-6.334, -9.768, 13.937], [-7.624, -11.674, 14.085], [-3.138, -6.3, 14.176], [-5.432, -7.805, 14.307], [-6.238, -4.667, 16.122], [-5.39, -11.13, 15.582], [-4.156, -7.087, 15.906], [-4.483, -2.898, 16.221], [-1.446, -1.644, 16.469], [-4.295, 0.095, 16.465], [-7.178, -6.902, 16.799], [-4.271, -10.342, 17.05], [-8.35, -8.903, 17.569], [-2.58, -4.479, 16.568], [-4.692, -5.11, 17.962], [-3.165, -11.255, 19.532], [-6.017, -11.469, 19.264], [-5.584, -8.359, 19.034], [-2.588, -8.082, 19.906], [-1.554, -5.346, 19.146], [-4.34, -5.802, 20.214], [-4.235, -2.503, 19.238], [-1.218, -2.42, 19.855], [-7.195, -9.967, 21.816], [-4.293, -9.432, 21.682], [-2.913, -6.82, 22.505], [-6.049, -7.148, 21.657], [-5.99, -4.19, 22.059], [-2.871, -4.01, 21.452], [-2.322, -1.208, 22.322], [-5.4, -1.233, 22.019]]}}], "notes_on_the_results": {"notes": ["in cells 1 and 2 one or more of the contact's atoms have at least four O neighbours, as in their oxide, which the mixed layer's thickness can miss; the barrier is that of this reacted interface", "in cells 1 and 2 the two interfaces together hold much more O than the semiconductor's formula gives, as the search could add and remove atoms; a real contact with less O to draw on could have another barrier", "at electron barriers under 0.31 eV the Fermi level is inside r²SCAN's own conduction band, whose electrons may hold the barrier up", "in all of its cells the two crystals have mixed, so the interface isn't abrupt: the barrier there is that of the mixed layer found, and not of the contact's own crystal and face, and the interface energy includes the heat of that reaction, as far as this thin cell and short search let it go", "the search could add or remove atoms at the chemical potentials given, as if from a reservoir, and the interface energy includes what that gained; had the two crystals been their only source, with pure elements left over, the same cells would give −3.17 J/m², or less if those elements reacted in turn", "in cells 1 and 2 the thin contact has sheared, changed its structure or lost its order, as most atoms in its middle have left its crystal's sites, and the interface energy includes what that gained", "the valence edge is the highest level on the k-mesh, without spin–orbit coupling, so the gap and the hole barrier may be a little over this method's converged values"]}, "run_times": ["structure search with the learned potential PET-MAD, 2 runs (158 to 230 atoms): 802 to 1,001 s each on 16 vCPUs (AMD EPYC).", "r²SCAN relaxation, 2 runs (158 to 230 atoms): 383 to 1,736 s each on 16 vCPUs (Intel Xeon).", "r²SCAN single point (158 atoms): 1,568 s on 16 vCPUs (Intel Xeon).", "r²SCAN single point (230 atoms): 249 s on 16 vCPUs (Intel Xeon)."]}